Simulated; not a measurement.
{"formula": "C14H14N12O6Zn", "space_group": "P-1", "property": "point defect", "of": {"defect": "N vacancy", "site": ["N", "2i", 0.0029, 0.0973, 0.245]}, "method": {"name": "DD-RSH-CAM supercell at one k-point, with the atoms held where r²SCAN+rVV10 left them after a search in PBEsol, and corrected for its size", "program": "VASP 6.6.1, with our DFT code for the band gap and the permittivities, and pydefect 0.10.1 for the correction", "known_error": "Seven anion vacancies' levels were 0.2 eV from measured ones on average."}, "notes": ["Only the nearest neighbours are listed, so longer bonds may be left out.", "In our tests on nine oxides of Zn, Cd or main-group metals, DD-RSH-CAM's gap was always wider than the measured one, by 0.7 eV on average. So this gap may be too wide, and levels may lie nearer one edge or both than is given.", "The remaining notes are on the crystal's structure and ground state.", "The gap in r²SCAN+rVV10 is typically 20 to 30% too narrow, by our tests."], "caution": "Some of these results are doubtful; see the notes after them.", "structure": {"cell": {"a": 7.336, "b": 7.934, "c": 8.598, "alpha": 90.79, "beta": 95.72, "gamma": 115.65}, "sites": [["Zn", "1a", 0, 0, 0], ["C", "2i", 0.1553, 0.2563, 0.4936], ["C", "2i", 0.1636, 0.8841, 0.7275], ["C", "2i", 0.1699, 0.7959, 0.5887], ["C", "2i", 0.1616, 0.164, 0.3561], ["C", "2i", 0.1993, 0.5989, 0.1982], ["C", "2i", 0.2153, 0.7873, 0.1438], ["C", "2i", 0.3308, 0.3354, 0.6133], ["O", "2i", 0.0553, 0.7741, 0.0635], ["O", "2i", 0.3107, 0.1684, 0.0032], ["O", "2i", 0.3739, 0.9328, 0.1838], ["N", "2i", 0.0106, 0.723, 0.4793], ["N", "2i", 0.0029, 0.0973, 0.245], ["N", "2i", 0.3517, 0.4566, 0.7333], ["N", "2i", 0.3931, 0.6037, 0.2583], ["N", "2i", 0.4735, 0.5074, 0.1868], ["N", "2i", 0.491, 0.2967, 0.6158], ["H", "2i", 0.0993, 0.5625, 0.2908], ["H", "2i", 0.1335, 0.4911, 0.1021], ["H", "2i", 0.2944, 0.9428, 0.8153], ["H", "2i", 0.2948, 0.1446, 0.3349], ["H", "2i", 0.3067, 0.7837, 0.5658], ["H", "2i", 0.359, 0.2957, 1.0497], ["H", "2i", 0.3649, 0.1005, 0.0764]], "relaxed_in": "r²SCAN+rVV10", "starting_structure": "a measured one from the Crystallography Open Database"}, "values": {"host_band_gap_eV": 5.83, "stable_charges": [0, -1], "further_charges_may_be_stable": true, "transition_levels": [{"charges": "0/-1", "above_valence_band_eV": 3.9, "below_conduction_band_eV": 1.94}]}, "ground_state": {"method": "r²SCAN+rVV10", "program": "our DFT code", "energy_above_hull_meV_per_atom": 254, "magnetic_order": "none"}, "notes_on_the_results": {"notes": ["Charges from +3 to −1 were calculated, in a supercell of 141 atoms whose images lie 11.2 Å apart. There, at one mean-value k-point, away from Γ, VASP relaxed 16 defect structures with PBEsol, and then, with r²SCAN+rVV10, the best at each charge that the defect held. A relaxation stops, often at its first step in the second functional, once it is predicted to gain under 4 meV more in the first or 8 meV in the second, and that gain is counted. One that runs out of steps may have up to 50 meV left. The size correction (after Kumagai and Oba) uses a static permittivity of 3.0 to 4.7 by axis. Of two sites it is on the one that is lowest at a charge of +1, by 1.52 eV in PBEsol. Its other charges were started only there, and on another site its levels may differ. Of the six sites that N has, only three were calculated.", "VASP then ran DD-RSH-CAM on three of the defect's structures and on the perfect cell, with the atoms held. Those are the states that were stable in r²SCAN or might become so, and the hybrid hasn't tested any other charge. The valence-band top is the perfect cell's highest level, moved by r²SCAN's step from its k-point to the true top, and the gap of 5.8 eV is DD-RSH-CAM's by our DFT code. DD-RSH-CAM's share of exact exchange falls from 100% at short range to 35% at long range, which is the inverse of the crystal's electronic permittivity, and is half way between at 0.4 Å.", "A charge of +1 isn't counted, since its last carriers may belong to the host, and stay near the defect only in so small a cell. But it may be a real state of the defect.", "As the Fermi level rises through the gap, the defect's charge seems to go from +1 to 0, then −1. (+1/0) isn't settled, and came out 0.80 eV above the valence-band top and 5.04 eV below the conduction-band bottom. (0/−1) lies 3.90 eV above the valence-band top and 1.94 eV below the conduction-band bottom.", "Counting from the valence-band top, the study from r²SCAN+rVV10's energies, in HSE06's gap of 4.1 eV, has (0/−1) at 2.81 eV. That puts (0/−1) 1.33 eV below HSE06's conduction-band bottom.", "At a charge of +1, one H atom nearby moves 1.1 Å towards the site, and then has 1 C at 1.08 Å, while one other H atom moves 0.6 Å, and two C have formed a bond of 1.35 Å. At a charge of 0, with one unpaired electron and 72% of the atoms' spin on two C and two N, one H atom nearby moves 1.2 Å towards the site, and then has 1 C at 1.08 Å, and two C have formed a bond of 1.36 Å. At a charge of −1, one H atom nearby moves 1.1 Å towards the site, and then has 1 C at 1.08 Å, and two C have formed a bond of 1.41 Å.", "At a charge of +1, DD-RSH-CAM leaves a force of 1.0 eV/Å, net of any in the perfect cell, on an atom, so that state might gain up to some tenths of an eV by relaxing.", "It didn't settle on every site, so a lower one may have been missed.", "The remaining notes are on the crystal's structure and ground state.", "Its volume ends 7% smaller than in the measured structure from which it began. The calculation leaves out thermal and zero-point expansion."]}, "run_times": {"this_property": ["Our DFT code, r²SCAN DFPT permittivity and Born charges with their ground state (47 atoms, 3×3×3 k-mesh, further k-points of its own for the field's response): 12 s on 16 vCPUs (AMD EPYC).", "Our DFT code, RPA@r²SCAN dielectric matrix at one q-point with its ground state (47 atoms, 2 k-points, 1,869 empty bands, 150 eV screening cutoff): 2.2 min on 16 vCPUs (Intel Xeon).", "Our DFT code, DD-RSH-CAM single point (47 atoms, 3×3×3 k-mesh): 5.0 min on 32 vCPUs (Intel Xeon).", "Our DFT code, DD-RSH-CAM's screened stand-in single point with band energies (47 atoms, 3×3×3 k-mesh, bands at 4 k-points): 6.4 min on 32 vCPUs (Intel Xeon).", "Our DFT code, r²SCAN single point, 2 runs (47 atoms): 8 s (3×3×3 k-mesh) and 25 s (100 k-points) on 16 vCPUs (AMD EPYC).", "Our DFT code, r²SCAN single point with band energies, 3 runs (47 atoms, 3×3×3 k-mesh): from 10 s (bands at 15 k-points) to 32 s (bands at 108 k-points) on 16 vCPUs (AMD EPYC), summing to 63 s.", "Our DFT code, HSE06 single point with band energies (47 atoms, 18 k-points, bands at 4 k-points): 4.7 min on 16 vCPUs (Intel Xeon).", "Our DFT code, r²SCAN single point with band energies (47 atoms, 48 k-points, bands at 4 k-points): 6 s on 16 vCPUs (AMD EPYC).", "Our DFT code, r²SCAN DFPT Γ-point phonons, permittivity and Born charges with their ground state (47 atoms, 3×3×3 k-mesh, further k-points of its own for the field's response): 2.8 min on 16 vCPUs (Intel Xeon).", "pydefect, finite-size charge corrections, 16 runs: 2 to 3 s each on 4 vCPUs (AMD EPYC), summing to 38 s.", "Its runs, timed or not, include those on the perfect crystal, and the semilocal search for the defect's structures."]}}